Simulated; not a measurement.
{"formula": "Co3Fe4(PO4)6", "space_group": "P-1", "property": "effective masses", "method": {"name": "r²SCAN+U without spin–orbit coupling or phonons, as the bare bands' conductivity masses, averaged over each edge's carriers at 300 K", "program": "The DFT code and BoltzTraP2 26.3.1"}, "notes": ["A carrier's mass is the harmonic mean over directions.", "The distance to the next band is the least at one k-point, among the states within 0.1 eV of the edge.", "The moments are held in their order, which a real crystal may have lost at 300 K. Another order, even of nearly the same energy, can halve or double a heavy mass.", "Values are capped at 50 mₑ. A heavier mass is only rough, and the interpolation's noise can make it far too light.", "These masses can depend strongly on the U, and with the same U two codes differed by a quarter in one of our tests. Real carriers in such a crystal may hop as small polarons, which are left out.", "The remaining notes are on the crystal's structure and ground state.", "In our tests on oxides, the gap in r²SCAN with a U missed measured ones by 0.5 eV on average, and was about as often too wide as too narrow.", "r²SCAN+U can choose the wrong magnetic order, or give one to a crystal that really has none."], "caution": "Some of these results are doubtful; see the notes after them.", "structure": {"cell": {"a": 6.354, "b": 7.927, "c": 9.314, "alpha": 104.48, "beta": 108.65, "gamma": 101.6}, "sites": [["Co", "1a", 0, 0, 0], ["Co", "2i", 0.2931, 0.8099, 0.2895], ["Fe", "2i", 0.0469, 0.7243, 0.5281], ["Fe", "2i", 0.3827, 0.4515, 0.1144], ["P", "2i", 0.0899, 0.5919, 0.8317], ["P", "2i", 0.2264, 0.1483, 0.7709], ["P", "2i", 0.3927, 0.2253, 0.3681], ["O", "2i", 0.0157, 0.1892, 0.6614], ["O", "2i", 0.0616, 0.5479, 0.6526], ["O", "2i", 0.1095, 0.7847, 0.9152], ["O", "2i", 0.1246, 0.5391, 0.1629], ["O", "2i", 0.2108, 0.9498, 0.7078], ["O", "2i", 0.2267, 0.1979, 0.9438], ["O", "2i", 0.2483, 0.2737, 0.4648], ["O", "2i", 0.2657, 0.0355, 0.2349], ["O", "2i", 0.309, 0.538, 0.9148], ["O", "2i", 0.373, 0.7746, 0.51], ["O", "2i", 0.4475, 0.3657, 0.2888], ["O", "2i", 0.4555, 0.2671, 0.7751]], "relaxed_in": "r²SCAN+U (U = 2.3 eV on Co and 2.5 eV on Fe)", "starting_structure": "a measured one from the Crystallography Open Database"}, "values": {"electron_mass_mₑ": "over 50", "electron_masses_by_direction_mₑ": {"at 2° from c": "over 50", "at 33° from the normal to the ac plane": "over 50", "at 38° from a": "over 50"}, "electron_density_of_states_mass_mₑ": 18, "effective_density_of_conduction_states_at_300_K_per_cm3": 1.9e+21, "distance_to_the_next_conduction_band_of_its_spin_eV": 0.13, "hole_mass_mₑ": "over 50", "hole_masses_by_direction_mₑ": {"at 33° from the normal to the ac plane": "over 50", "at 18° from the normal to the ab plane": "over 50", "at 33° from a": "over 50"}, "hole_density_of_states_mass_mₑ": 15, "effective_density_of_valence_states_at_300_K_per_cm3": 1.4e+21, "distance_to_the_next_valence_band_of_its_spin_eV": 0.15}, "ground_state": {"method": "r²SCAN+U", "program": "dft", "energy_above_hull_meV_per_atom": 0, "magnetic_order": "antiferromagnetic"}, "notes_on_the_results": {"notes": ["Electrons: 150 mₑ at 2° from c, 2600 at 33° from the normal to the ac plane and 5100 at 38° from a, with a harmonic mean of 410. Their density-of-states mass, with all bands and valleys, is 17.7 mₑ. At the edge's own wavevector, the next band of its spin lies 0.14 eV higher. Among the states within 0.1 eV of the edge, that vertical distance falls to about 0.13 eV.", "Holes: 110 mₑ at 33° from the normal to the ac plane, 300 at 18° from the normal to the ab plane and 500 at 33° from a, with a harmonic mean of 200. Their density-of-states mass, with all bands and valleys, is 14.9 mₑ. At the edge's own wavevector, the next band of its spin lies 0.20 eV lower. Among the states within 0.1 eV of the edge, that vertical distance falls to about 0.15 eV.", "The magnetic cell is twice as large as the crystal's primitive cell. That folds the bands, so the next band can be the same one, brought from another wavevector."], "on_the_method": {"known_error": "We have no test on magnets or on bands as narrow as its electrons' and holes', whose masses depend strongly on the functional and the U, and whose real carriers often hop as small polarons."}}, "run_times": {"this_property": ["r²SCAN+U single point with band energies, 7 runs (74 atoms, 48 k-points, spin-polarised): from 62 s (bands at 1 k-point) to 4.7 min (bands at 160 k-points) on 16 vCPUs (AMD EPYC), summing to 22 min.", "BoltzTraP2, band interpolation and Boltzmann transport (74 atoms, 38 bands, 42 irreducible k-points): 5 s on 4 vCPUs (AMD EPYC).", "Together these used 5.8 vCPU-hours."]}}